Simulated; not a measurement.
{"formula": "Mn4ZnGeN2", "space_group": "P-6m2", "property": "electric field gradients and quadrupole couplings", "method": {"name": "r²SCAN", "program": "dft", "known_error": "In our tests on 74 crystals, none a known magnet or with a U, 83 quadrupole couplings lay typically 10% from the measured ones, but small ones can be far off, and in four salts with nearly degenerate d orbitals Fe's Mössbauer splittings were mostly 1.6 to 3 times too large."}, "notes": ["The gradients are for atoms at rest. Vzz is the tensor's principal value of largest size. A coupling is the size of eQVzz/h, for the isotope's tabulated quadrupole moment Q (Stone, IAEA, INDC(NDS)-0833, 2021). A site's number counts its element's sites in the structure's order.", "The gradients are those of the magnetic state, whose order, uneven filling of the orbitals or slight distortion can give a site a gradient or an asymmetry that the structure's symmetry forbids. Where it makes a site's atoms differ, the largest is given. An NQR line leaves out the hyperfine field of that order, which would split it.", "The remaining notes are on the crystal's structure and ground state.", "r²SCAN can give a metal moments that are too large, or that the real one lacks, and can choose the wrong order.", "r²SCAN's large moments on Mn made several metals' volumes over 5% too large in our tests."], "caution": "Some of these results are doubtful; see the notes after them.", "structure": {"cell": {"a": 2.958, "c": 12.914}, "sites": [["Mn", "2g", 0, 0, 0.3421], ["Mn", "2h", "1/3", "2/3", 0.1643], ["Zn", "1a", 0, 0, 0], ["Ge", "1d", "1/3", "2/3", 0.5], ["N", "2i", "2/3", "1/3", 0.2528]], "relaxed_in": "r²SCAN", "starting_structure": "a calculated one from the Open Quantum Materials Database"}, "values": {"sites": {"Mn1": {"Vzz_1e21_V_per_m2": 0.8, "asymmetry": 0.62, "Vzz_axis": "at 84° to its shortest bond (to N)", "isotope": "55Mn", "quadrupole_coupling_size_MHz": 6.37, "highest_NQR_line_MHz": 1.79}, "Mn2": {"Vzz_1e21_V_per_m2": -1.34, "asymmetry": 0.6, "Vzz_axis": "towards a neighbouring N", "isotope": "55Mn", "quadrupole_coupling_size_MHz": 10.7, "highest_NQR_line_MHz": 3.03}, "Zn": {"Vzz_1e21_V_per_m2": -5.87, "asymmetry": 0.0, "isotope": "67Zn", "quadrupole_coupling_size_MHz": 17.3, "highest_NQR_line_MHz": 5.19}, "Ge": {"Vzz_1e21_V_per_m2": -15.4, "asymmetry": 0.39, "isotope": "73Ge", "quadrupole_coupling_size_MHz": 73.0, "highest_NQR_line_MHz": 12.0}, "N": {"Vzz_1e21_V_per_m2": 0.27, "asymmetry": 0.57, "isotope": "14N", "quadrupole_coupling_size_MHz": 0.134, "highest_NQR_line_MHz": 0.12}}}, "ground_state": {"method": "r²SCAN", "program": "dft", "energy_above_hull_meV_per_atom": 58, "magnetic_order": "antiferromagnetic"}, "notes_on_the_results": {"notes": ["By Löwdin's projections, Mn1's d orbitals hold 5.55 electrons, and dxy + dx²−y² − (dxz + dyz)/2 − dz² is +0.02, with z along the axis of Vzz; Mn2's d orbitals hold 5.56 electrons, and dxy + dx²−y² − (dxz + dyz)/2 − dz² is 0.00, with z along the axis of Vzz. These counts move charge from anions to cations, so they compare only between sites with like neighbours, and to about 0.03 electron. A positive imbalance makes Vzz more positive, but uneven p orbitals, which aren't counted, often outweigh it.", "At Zn, Ge and N, a coarser mesh of k-points may change the gradient by up to a quarter, or by 0.04 × 10²¹ V/m² where it is small.", "The remaining notes are on the crystal's structure and ground state.", "In its magnetic order, a distortion strains the crystal by up to 1.5% and shifts atoms by up to 0.08 Å, which is averaged out in the structure that is given."]}, "run_times": {"this_property": ["r²SCAN single point with electric field gradients, 2 runs (16 atoms, spin-polarised): 45 s (462 k-points) and 78 s (952 k-points) on 16 vCPUs (Intel Xeon).", "r²SCAN single point (16 atoms, 648 k-points, spin-polarised): 54 s on 16 vCPUs (AMD EPYC).", "Together these used 47 vCPU-minutes."]}}